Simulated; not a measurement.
{"fragment": "Ru(CH2CHCHCH2)(PhEt)", "formula": "RuC12H16", "covered_by": "CO*, 10 in the cell, or 5.9 a nm²", "abbreviations": {"PhEt": "ethylbenzene, C8H10"}, "face": "Ru(10-15)", "about": "Part of a network of reactions for the thermal atomic layer deposition of Ru on itself. The slab was cut from the crystal at rev-vdW-DF2's lattice (a = 2.711, c = 4.276 Å), and is 7.2 Å thick, with its lowest 50% of atoms held. It has narrow (0001) terraces, between steps of both close-packed sorts. In rev-vdW-DF2's tests of this slab with Cl, CO and an adatom, a finer k-mesh than the energies' moved an energy of adsorption by up to 0.01 eV (0.6%), a wider cell (where the site was the same) by 0.01 eV (0.6%), and more held layers by 0.13 eV (7.0%), where the percentages are of those energies' mean size.", "method": "Plane-wave PAW DFT in our DFT code. rev-vdW-DF2 made the structures and vibrations, from starts that learned potentials proposed, and r²SCAN+rVV10, optB88-vdW and RPBE are single points on those structures. optB88-vdW is close kin to rev-vdW-DF2, so their agreement shows little. RPBE has no dispersion, so it binds large fragments too weakly, to the slab and to each other. A star marks what is adsorbed. Energies are electronic, with no zero-point energy unless they say so. PET-MAD ran with D3 dispersion. The slab is Ru100, with its lowest 50 atoms held, in a cell of 1.69 nm² by 25 Å, with a dipole correction. Its k-mesh is 2×2 shifted for structures and 2×2 shifted for energies, which are extrapolated from a Gaussian smearing of 0.2 eV. Each energy had a search for lower electronic states. rev-vdW-DF2's also tested for a magnet, and the other methods have spin only where it found one. In a bond or a structure the slab's atoms are marked (s) and the layer's (l), and z is from the slab's highest atom under the layer alone. Atoms count as bonded within 1.22 times the sum of their covalent radii plus 0.1 Å, and hollows of different stacking aren't told apart. Wavenumbers are with the slab held still, so by the reduced mass the stretch of a bond to one of its atoms is too low, by up to about half where that atom is much the lighter. The layer is held still too, so the stretch of a heavy atom's bond to one of its light atoms can be several times too low. The layer's copies are spectators, and whatever the equation names is added to them. Every structure has that same count, which stay whole on the slab but are arranged anew, and its energy is taken against the layer alone, as its own search arranged it, which needn't be the lowest way. What is added can squeeze the spectators into the rest of a small cell, which can cost more than on a wide face at this coverage. Only a metal atom that is added, bare or in a complex, may bond to spectators, and not if one of its ligands is their like. Any other bond to one counts as another species, and so as another step. Whether such a layer would form, or last at a process's temperature, isn't tested here.", "the_layer_alone_in_rev-vdW-DF2": {"copies_by_their_bonds": {"C to 2 Ru": 10}}, "known_errors": ["Against 9 binding energies of H, O and small molecules on Ru, Rh and Ir, derived from measurements, the mean absolute error was 0.33 eV (29% of the mean size) in rev-vdW-DF2, 0.49 (43%) in r²SCAN+rVV10, 0.33 (29%) in optB88-vdW and 0.29 (25%) in RPBE. In rev-vdW-DF2, all of them were too strong. RPBE's error is mostly that of NH₃ and two alkanes, which it binds too weakly or not at all. In rev-vdW-DF2, 7 differences between them of over 0.2 eV (0.61 on average) were 25% off, and 100% had the right sign. So rev-vdW-DF2 missed our pass mark (0.2 eV and 25%, with differences under 50% off and 85% right in sign). Trends between faces are barely tested. No measured case had a halogen, a precursor or a large ligand, or was on Mo or a compound.", "In all 26 whole reactions that were checked against tabulated enthalpies (of metal halides, carbonyls and RuO₄), all four methods put the way from the gaseous precursor to the film too far uphill, by a mean 1.6 to 1.9 eV a molecule (47% to 57% of the mean size). Their spread doesn't show this error, and how it's shared among the steps is unknown.", "That check is of clean faces. Among spectators only two values were checked, water's binding among O on Ru and CO's barrier to burning among O on Rh (with 0.44 of a layer, against the measured 0.5), and the mean absolute error was 0.18 eV (20% of the mean size) in rev-vdW-DF2, 0.33 (37%) in r²SCAN+rVV10, 0.18 (21%) in optB88-vdW and 0.27 (30%) in RPBE. These are too few for a pass.", "A lower arrangement may exist. A fragment that is no step's reactant has seldom had such a start.", "Of 161 random states and tops on covered faces, a search twice as long from another seed found one lower by over 0.1 eV for 29 (18%), by 1.12 eV at most, and only a higher one for 25. It found one for 1 of the 2 that had none.", "In 14 random cases with no spin in the narrower cells, VASP's r²SCAN+rVV10 gave the saddles' heights over their two ends within 0.008 eV of this program's on average (1.0% of their mean size), and 0.04 eV at worst."], "search": "The learned potential PET-MAD relaxed 56 starts, and then 32 changes to the lowest. The starts brought the free molecule down onto the layer or into a hole in it, or took its poses from the clean face, so a lower form may lie behind a barrier. Another learned potential relaxed the lowest again. DFT relaxed 4 of the proposed structures.", "reaction": "Ru(CH2CHCHCH2)(PhEt)(g) → Ru(CH2CHCHCH2)(PhEt)*", "its_energy_eV": {"covered": {"rev-vdW-DF2": -4.0, "r²SCAN+rVV10": -4.54, "optB88-vdW": -3.99, "RPBE": 0.07, "range": "4.61 eV, 146% of their mean size (0.55 eV without RPBE)", "signs": "differ, but only by RPBE's"}, "clean": {"rev-vdW-DF2": -5.05, "r²SCAN+rVV10": -5.55, "optB88-vdW": -4.97, "RPBE": -2.28}}, "in_rev-vdW-DF2": {"bonded": "Ru to 5 Ru; C to 2 Ru (×3); C to 1 Ru (×2); H to 1 Ru", "bonded_on_the_clean_face": "Ru to 5 Ru; C to 1 Ru (×6)", "bonds_to_the_slab_Å": {"Ru1–Ru(s)": [2.65, 2.66, 2.71, 2.71, 2.79], "C2–Ru(s)": [2.27, 2.48], "C5–Ru(s)": [2.13], "C7–Ru(s)": [2.34, 2.47], "C22–Ru(s)": [2.2, 2.37], "H23–Ru(s)": [1.96], "C24–Ru(s)": [2.23]}, "own_bonds_Å": {"C2–C5": 1.43, "C5–C7": 1.45, "Ru1–C9": 2.24, "C7–C9": 1.49, "C12–C16": 1.54, "Ru1–C19": 2.26, "C16–C19": 1.5, "Ru1–C20": 2.51, "C19–C20": 1.41, "C20–C22": 1.47, "C22–H23": 1.14, "C22–C24": 1.45, "C24–C26": 1.41, "Ru1–C28": 2.29, "C19–C28": 1.43, "C26–C28": 1.42}, "bader_charge_e": -0.17, "bader_charges_e": {"Ru1": 0.28, "C2": -0.21, "C5": -0.11, "C7": -0.16, "C9": -0.15, "C12": 0.03, "C16": 0.06, "C19": -0.06, "C20": -0.08, "C22": -0.18, "C24": -0.1, "C26": -0.04, "C28": -0.09}, "work_function_eV": {"the_layer_alone": 6.59, "with_it": 5.35}, "wavenumbers_cm-1": "45 74 92 95 97 105 125 139 155 167 180 206 212 224 236 252 279 315 332 375 391 400 479 491 533 561 579 601 645 673 737 750 784 800 844 849 853 870 910 910 929 949 950 955 979 1003 1028 1044 1048 1062 1116 1137 1148 1178 1221 1229 1260 1284 1300 1322 1349 1360 1372 1375 1412 1415 1428 1442 1451 1460 1477 2480 2876 2890 2933 2944 2945 2957 2978 2995 3014 3028 3044 3083 3092 3097 3164", "to_the_nearest_spectators_Å": ["H3–O(l) 2.23", "H25–O(l) 2.36", "H21–O(l) 2.44"]}, "doubts": ["Some of these results are doubtful; see the notes after them."], "notes_on_the_results": {"doubts": ["In rev-vdW-DF2 1 of 4 starts of Ru(CH2CHCHCH2)(PhEt)* didn't stay as they were. The lowest of those became Ru(PhEt)* + CH2CHCHCH2*, 0.79 eV below the given state, which may be short-lived.", "Ru(CH2CHCHCH2)(PhEt)* on the clean face has a ring that lies on the slab, and holds its Ru by only one carbon, so it's well on the way to splitting."]}, "run_times": ["a search for a fragment's layers with the learned potential PET-MAD (170 atoms): 7,143 s on 16 vCPUs (AMD EPYC).", "anneals by molecular dynamics, and relaxations with a learned potential, and not DFT (120 atoms): 60 s on one shared H100.", "relaxations with a learned potential, and not DFT, 2 runs (120 to 149 atoms): 2 to 4 s each on one shared H100.", "rev-vdW-DF2 relaxation of a slab in our DFT code, 8 runs (120 to 149 atoms): 547 to 1,938 s each on 16 vCPUs (AMD EPYC, Intel Xeon).", "rev-vdW-DF2 single point on a slab in our DFT code, with a search for lower electronic states, 6 runs (120 to 149 atoms): 83 to 3,082 s each on 16 vCPUs (AMD EPYC, Intel Xeon).", "a search for a fragment's poses with the learned potential PET-MAD (129 atoms): 3,362 s on 16 vCPUs (Intel Xeon).", "a search for a fragment's poses among spectators with the learned potential PET-MAD (149 atoms): 1,579 s on 16 vCPUs (Intel Xeon).", "r²SCAN+rVV10 single point on a slab in our DFT code, with a search for lower electronic states, 4 runs (120 to 149 atoms): 340 to 4,366 s each on 16 vCPUs (AMD EPYC, Intel Xeon).", "optB88-vdW single point on a slab in our DFT code, with a search for lower electronic states, 4 runs (120 to 149 atoms): 90 to 774 s each on 16 vCPUs (AMD EPYC, Intel Xeon).", "RPBE single point on a slab in our DFT code, with a search for lower electronic states, 4 runs (120 to 149 atoms): 59 to 572 s each on 16 vCPUs (AMD EPYC, Intel Xeon).", "rev-vdW-DF2 force constants of an adsorbate by finite differences in our DFT code, 5 runs (149 atoms): 1,469 to 4,181 s each on 16 vCPUs (AMD EPYC, Intel Xeon).", "rev-vdW-DF2 relaxation with a molecule's height held in our DFT code, with the learned potential PET-MAD choosing the steps, 2 runs (149 atoms): 1,437 to 1,498 s each on 16 vCPUs (AMD EPYC)."]}